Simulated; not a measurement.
{"formula": "CsGd2CuTe4", "space_group": "C2/m", "property": "relaxed structure and formation energy", "method": {"name": "r²SCAN+rVV10", "program": "dft"}, "notes": ["A learned potential took the relaxation's first steps, and DFT finished it. No distortion of lower symmetry was looked for, except any that an order of spins or orbitals brings, so the crystal may be unstable against one.", "The values with spin–orbit coupling rest on a further run, with no atom moved and the spins started along c. All the others leave it out.", "The hull is built from a list of measured and predicted phases of these elements, in the same method. Most of those were relaxed by a learned potential and then loosely by DFT, which in a few left the potential's cell as it was.", "In our tests the cohesive energies of 22 transition metals missed by 0.4 eV per atom on average, and a compound carries its elements' errors in proportion.", "A label such as Cs1 counts that element's sites, in the structure's order.", "Our list of phases has no other structure of this formula, so none was compared.", "Without spin–orbit coupling, a narrow gap in r²SCAN+rVV10 of a compound of Sb, Te, Hg or Tl can be too wide as well as too narrow.", "r²SCAN+rVV10 can choose the wrong magnetic order, or give one to a crystal that really has none."], "caution": "Some of these results are doubtful; see the notes after them.", "values": {"formation_energy_eV_per_atom": -1.36, "energy_above_hull_meV_per_atom": 0, "cohesive_energy_eV_per_atom": 4.3, "band_gap_eV": 0.54, "gap_is_direct": true, "least_direct_gap_eV": 0.54, "density_g_per_cm3": 6.19, "volume_Å3_per_atom": 34.26, "magnetic_order": "ferrimagnetic", "kind_of_order_is_decided_in_this_method": false, "net_moment_μB_per_formula_unit": 0.0, "formation_energy_with_spin_orbit_eV_per_atom": -1.354, "band_gap_with_spin_orbit_eV": 0.45, "dimensions_of_bonding": 3, "is_polar": false, "nearest_neighbours_Å": {"Cu–Te": 2.55, "Gd–Cu": 2.9, "Gd–Te": 3.0, "Cs–Te": 3.71}, "neighbours": {"Cs1": "9 Te at 4.00 to 4.14 Å", "Cs2": "8 Te at 3.71 to 4.14 Å", "Cs3": "8 Te at 3.81 to 4.35 Å and 2 Cs at 4.35 Å", "Gd1": "6 Te (2 at 3.06 and 4 at 3.07 Å) [GdTe₆ octahedron]", "Gd2 and Gd3": "6 Te at 3.07 to 3.13 Å [GdTe₆ octahedron, angles 85 to 92°]", "Gd4": "6 Te at 3.00 to 3.15 Å and 2 Cu at 3.39 Å [GdTe₆ octahedron, angles 86 to 95°]", "Gd5 and Gd7": "1 Cu at 2.90 to 3.02 Å and 6 Te at 3.03 to 3.19 Å [GdTe₆ octahedron, angles 84 to 94°]", "Gd6": "3 Cu (1 at 3.00 and 2 at 3.47 Å) and 6 Te at 3.08 to 3.13 Å [GdTe₆ octahedron, angles 85 to 92°]", "Cu1": "4 Te (1 at 2.55, 1 at 2.66 and 2 at 2.71 Å) and 3 Gd (1 at 2.90 and 2 at 3.47 Å) [CuTe₄ tetrahedron, angles 103 to 116°]", "Cu2": "4 Te (1 at 2.56, 1 at 2.62 and 2 at 2.71 Å) and 3 Gd (1 at 3.02 and 2 at 3.39 Å) [CuTe₄ tetrahedron, angles 104 to 116°]", "Cu3": "4 Te (1 at 2.55, 2 at 2.68 and 1 at 2.69 Å) and 1 Gd at 3.00 Å [CuTe₄ tetrahedron, angles 103 to 117°]", "Te1 and Te5": "4 Gd at 3.06 to 3.11 Å and 1 Cs at 3.71 to 4.00 Å", "Te2 and Te3": "2 Cu at 2.68 to 2.71 Å (107 to 108° apart), 3 Gd at 3.00 to 3.13 Å and 1 Cs at 3.74 to 3.81 Å", "Te4, Te6, Te10 and Te11": "1 Cu at 2.55 to 2.69 Å, 3 Gd at 3.03 to 3.15 Å and 2 Cs at 3.89 to 4.14 Å", "Te7": "2 Cu at 2.71 Å (107° apart), 3 Gd (1 at 3.11 and 2 at 3.19 Å) and 2 Cs at 4.14 Å", "Te8": "3 Gd (1 at 3.10 and 2 at 3.12 Å) and 3 Cs (2 at 4.10 and 1 at 4.35 Å)", "Te9 and Te12": "1 Cu at 2.55 to 2.56 Å, 2 Gd at 3.06 to 3.11 Å and 4 Cs at 3.82 to 4.08 Å"}, "lowest_mixture_of_other_formulas": [{"formula": "CsGd3Te5", "space_group": "Pnma", "share_of_atoms": 0.562, "formation_energy_eV_per_atom": -1.655, "structure_is_by_analogy": true}, {"formula": "CsGdTe2", "space_group": "P6_3/mmc", "share_of_atoms": 0.25, "formation_energy_eV_per_atom": -1.647, "structure_is_by_analogy": true}, {"formula": "Cu7Te4", "space_group": "P-3m1", "share_of_atoms": 0.172, "formation_energy_eV_per_atom": -0.071, "structure_is_from": "OQMD"}, {"formula": "Cu", "share_of_atoms": 0.016}], "energy_above_that_mixture_meV_per_atom": -5}, "structure": {"cell": {"a": 37.672, "b": 4.346, "c": 21.083, "beta": 107.69}, "sites": [["Cs", "4i", 0.0177, 0, 0.2479], ["Cs", "4i", 0.1103, 0, 0.4507], ["Cs", "4i", 0.2377, 0, 0.1132], ["Gd", "2a", 0, 0, 0], ["Gd", "2c", 0, 0, 0.5], ["Gd", "4i", 0.1224, 0, 0.8634], ["Gd", "4i", 0.1672, 0, 0.28], ["Gd", "4i", 0.2412, 0, 0.584], ["Gd", "4i", 0.3687, 0, 0.3077], ["Gd", "4i", 0.3975, 0, 0.9743], ["Cu", "4i", 0.2012, 0, 0.6821], ["Cu", "4i", 0.3896, 0, 0.8272], ["Cu", "4i", 0.4522, 0, 0.3626], ["Te", "4i", 0.0603, 0, 0.9299], ["Te", "4i", 0.0797, 0, 0.6038], ["Te", "4i", 0.1399, 0, 0.1305], ["Te", "4i", 0.1788, 0, 0.7847], ["Te", "4i", 0.2054, 0, 0.4329], ["Te", "4i", 0.275, 0, 0.734], ["Te", "4i", 0.317, 0, 0.3978], ["Te", "4i", 0.3332, 0, 0.0377], ["Te", "4i", 0.3865, 0, 0.7042], ["Te", "4i", 0.4256, 0, 0.2288], ["Te", "4i", 0.4593, 0, 0.9018], ["Te", "4i", 0.4771, 0, 0.5859]], "relaxed_in": "r²SCAN+rVV10", "before_relaxation": {"source": "a calculated one from the Open Quantum Materials Database", "space_group": "C2/m", "cell": {"a": 37.969, "b": 4.394, "c": 21.261, "beta": 107.62}, "sites": [["Cs", "4i", 0.0173, 0, 0.248], ["Cs", "4i", 0.1105, 0, 0.4515], ["Cs", "4i", 0.238, 0, 0.1148], ["Gd", "2a", 0, 0, 0], ["Gd", "2c", 0, 0, 0.5], ["Gd", "4i", 0.1223, 0, 0.8635], ["Gd", "4i", 0.1673, 0, 0.2801], ["Gd", "4i", 0.2415, 0, 0.5839], ["Gd", "4i", 0.3689, 0, 0.3079], ["Gd", "4i", 0.3976, 0, 0.9739], ["Cu", "4i", 0.2005, 0, 0.6804], ["Cu", "4i", 0.3895, 0, 0.8267], ["Cu", "4i", 0.4525, 0, 0.363], ["Te", "4i", 0.0608, 0, 0.9312], ["Te", "4i", 0.0797, 0, 0.6039], ["Te", "4i", 0.1401, 0, 0.1308], ["Te", "4i", 0.1781, 0, 0.7837], ["Te", "4i", 0.2056, 0, 0.433], ["Te", "4i", 0.2751, 0, 0.7329], ["Te", "4i", 0.3172, 0, 0.3987], ["Te", "4i", 0.334, 0, 0.0384], ["Te", "4i", 0.3858, 0, 0.7033], ["Te", "4i", 0.4251, 0, 0.2279], ["Te", "4i", 0.4595, 0, 0.9027], ["Te", "4i", 0.4768, 0, 0.5846]]}}, "notes_on_the_results": {"notes": ["Through its 6 Te, each Gd shares a face with 0 to 1 Cu, edges with 2 to 6 Gd and 0 to 4 Cu, and corners with 1 to 4 Gd (Gd–Te–Gd 131 to 179°) and 0 to 4 Cu. Through its 4 Te, Cu1 shares a face with 1 Gd, edges with 2 Gd, and corners with 5 Gd and 2 Cu (Cu–Te–Cu 107°). Through their 4 Te, Cu2 and Cu3 each share a face with 1 Gd, edges with 2 Gd, and corners with 4 Gd and 2 Cu (Cu–Te–Cu 107 to 108°). That count leaves out Cs.", "The formation energy is relative to bcc Cs, ferromagnetic hcp Gd, fcc Cu and trigonal Te.", "The magnetic order is undecided, since the lowest states are too close to rank with confidence. Its opposed Gd moments are equal, as in an antiferromagnet, and it counts as ferrimagnetic only because no symmetry relates their sites.", "The band gap is direct, at the zone-boundary point k = (1, 0, 0). Both edges of the gap belong to the spin of the positive moments. The valence bands are as high at Γ, to within 0.01 eV. Here k is in the reciprocal axes of the conventional cell."], "on_the_method": {"known_error": "On compounds with a large volume per atom in our tests, it missed measured formation enthalpies by 0.06 eV per atom and volumes by 1.7% on average. Its competing phases and elements may have used any of our builds. Put on one zero, their energies agreed within 0.13 meV per atom in nine of ten, but about one magnetic run in fifty ended in another state."}}, "run_times": {"relaxation_and_ground_state": ["The learned potential PET-OMat, first guess at the structure, which DFT may not use (48 atoms): 14 s on 4 vCPUs (Intel Xeon).", "r²SCAN+rVV10 single point, 60 runs (spin-polarised): from 26 s (48 atoms, 20 k-points, light settings) to 9.1 min (96 atoms, 20 k-points, light settings) on 16 vCPUs, summing to 2.7 h.", "r²SCAN+rVV10 relaxation (48 atoms, 20 k-points, spin-polarised, 5 steps): 3.8 min on 16 vCPUs (Intel Xeon).", "r²SCAN+rVV10 single point with band energies, 3 runs (48 atoms, spin-polarised): from 5.2 min (12 k-points, bands at 13 k-points) to 15 min (40 k-points, bands at 46 k-points) on 16 vCPUs (Intel Xeon), summing to 28 min.", "r²SCAN+rVV10+SOC single point with band energies (48 atoms, 12 k-points, bands at 13 k-points): 4.8 min on 16 vCPUs (AMD EPYC).", "Together these used 53 vCPU-hours."]}}